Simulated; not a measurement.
{"formula": "ScNb3(PO4)6", "space_group": "R3", "property": "piezoelectric response", "method": {"name": "r²SCAN, from the Berry phases and stresses of strained cells, the Born charges and the vibrations at Γ, at 0 K", "program": "dft", "known_error": "In our tests of r²SCAN on three crystals like wurtzite, d₃₃ was 2 to 20% from the measured one, and a soft crystal's coefficients, or those whose electrons' and atoms' parts largely cancel, can be much further off."}, "notes": ["The coefficients are the independent ones of one domain, in Voigt's notation, with x along a and y in the plane of a and b. e is for a held strain, and d for a free crystal. Both change sign in the inverted crystal.", "The remaining notes are on the crystal's structure and ground state.", "In a wide-gap oxide of Ti, V, Nb, Ta, Mo or W, the gap in r²SCAN is typically 0 to 15% below the measured edge of absorption, by our tests."], "caution": "Some of these results are doubtful; see the notes after them.", "structure": {"cell": {"a": 8.711, "c": 22.329}, "sites": [["Sc", "3a", 0, 0, 0.001], ["Nb", "3a", 0, 0, 0.2197], ["Nb", "3a", 0, 0, 0.5017], ["Nb", "3a", 0, 0, 0.7189], ["P", "9b", 0.0516, 0.3858, 0.7764], ["P", "9b", 0.0561, 0.6724, 0.2777], ["O", "9b", 0.0254, 0.8317, 0.2695], ["O", "9b", 0.0503, 0.2128, 0.0566], ["O", "9b", 0.0478, 0.2071, 0.7667], ["O", "9b", 0.1462, 0.4761, 0.1217], ["O", "9b", 0.1539, 0.668, 0.2211], ["O", "9b", 0.161, 0.4708, 0.8335], ["O", "9b", 0.1642, 0.7167, 0.6179], ["O", "9b", 0.1806, 0.7161, 0.3321]], "relaxed_in": "r²SCAN", "starting_structure": "a guess, made by putting other elements into another crystal's structure, and relaxing or resizing it with learned potentials"}, "values": {"largest_longitudinal_e_C_per_m2": 0.09, "largest_longitudinal_d_pC_per_N": 1.9, "largest_shear_d_pC_per_N": 2.6, "size_of_hydrostatic_d_pC_per_N": 0.1, "largest_longitudinal_g_mV_m_per_N": 20.1, "largest_thickness_coupling_k2_percent": 0.1, "largest_shear_thickness_coupling_k2_percent": 0.1, "largest_clamped_film_e31f_C_per_m2": 0.12, "largest_harvesting_figure_GPa": 0.15, "e_C_per_m2": {"e11": -0.04, "e14": 0.06, "e15": 0.02, "e22": 0.05, "e31": 0.08, "e33": -0.03}, "d_pC_per_N": {"d11": -0.3, "d14": 1.1, "d15": 0.2, "d22": 0.5, "d31": 0.9, "d33": -1.9}, "elastic_constants_GPa": {"C11": 147, "C12": 40.4, "C13": 49.0, "C33": 63.9, "C44": 51.0, "C14": -12.2, "C15": 0.4}}, "ground_state": {"method": "r²SCAN", "program": "dft", "energy_above_hull_meV_per_atom": 0, "magnetic_order": "none"}, "notes_on_the_results": {"notes": ["The longitudinal e is largest in size along (x, y, z) = (0.20, 0.91, 0.35), at +0.09 C/m². Of that, 0.00 comes from the electrons with the atoms held, and +0.09 from the atoms' shifts, to which the vibration at 321 cm⁻¹ (69% O and 23% Nb, by kinetic energy) gives +0.13.", "A plate's most nearly longitudinal thickness vibration has a coupling k² of up to 0.1%, with the plate's normal along (x, y, z) = (0.26, 0.88, 0.39). Along it, the static permittivity with the cell held is 11.1, and the stiffness against stretching is 155 GPa. A shear thickness vibration's k² is up to 0.1%, with the normal along (x, y, z) = (0.08, 0.61, 0.78). Its motion is along (x, y, z) = (−0.14, −0.56, 0.82), with an e of 0.05 C/m² in size and a stiffness at zero field of 22.1 GPa. The static permittivity along that normal is 10.9.", "In a film that its substrate holds in the plane, the transverse coefficient e₃₁,f, which is the charge on its faces for a stretch in the plane, is up to 0.12 C/m² in size, with the film's normal along (x, y, z) = (0.47, 0.00, 0.88). With that normal, e₃₁,f is +0.12 C/m² for a stretch along (x, y, z) = (−0.30, 0.94, 0.16), against +0.02 for one across that. Of the +0.12, +0.06 comes from the electrons with the atoms held, and +0.06 from the atoms' shifts, to which the vibration at 1172 cm⁻¹ (65% O and 35% P, by kinetic energy) gives +0.17. The harvesting figure e₃₁,f²/ε is up to 0.15 GPa, with the normal along (x, y, z) = (0.47, 0.00, 0.88), where the film's relative permittivity is 10.9.", "In size, the largest longitudinal d is 1.9 pC/N, along c. The largest voltage coefficient g of a plate with electrodes on its faces, which is d over the free crystal's permittivity, both along its normal, is 20.1 mV m/N, along c. The largest shear coefficient of any cut is 2.6 pC/N in size, with the field along (x, y, z) = (0.16, 0.59, 0.79), and the shear in a plane that contains the field. The hydrostatic coefficient, which is the polarisation that an equal pressure on all sides gives, is 0.1 pC/N in size. For a field along the polar axis, in whichever sense gives the larger result, the least of the three principal strain coefficients is −0.9 pC/N.", "No total e here reaches 0.1 C/m², and two programs' values can differ by 0.02 C/m², so e and the figures that follow from it are rough."]}, "run_times": {"this_property": ["r²SCAN DFPT Γ-point phonons, permittivity and Born charges with their ground state (34 atoms, 25 k-points, further k-points of its own for the field's response): 59 s on 16 vCPUs (AMD EPYC).", "r²SCAN single point with Berry-phase polarisation (34 atoms, 3×3×3 k-mesh): 35 s on 4 vCPUs (Intel Xeon).", "r²SCAN single point with Berry-phase polarisation, 4 runs (34 atoms, 3×3×3 k-mesh): 8 to 22 s each on 16 vCPUs, summing to 63 s.", "Together these used 35 vCPU-minutes."]}}